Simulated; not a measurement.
{"property": "hyperfine couplings of a paramagnetic defect, as ESR and ENDOR would see them", "host": "monoclinic HfO₂", "formula": "HfO2", "defect": "N on a site of O next to Sn on a site of Hf", "symbol": "N_O–Sn_Hf", "charge": 2, "spin_S": "1/2", "lies_on": "site 2 of O's 2 kinds (3 Hf at a mean 2.08 Å in the crystal)", "method": "Every coupling is calculated by DFT, and not measured, in the plane-wave PAW program VASP 6.6.1 (a patched build), with the tensors as in Szász, Hornos, Marsman and Gali (Phys. Rev. B 88, 075202). Each is under its method's name: the screened hybrid HSE06; DD-PBE0, an unscreened hybrid with a share of 1/ε∞ = 0.22 of exact exchange (with ε∞ from r²SCAN in our DFT code); the meta-GGA r²SCAN; or the GGA PBEsol. With less exact exchange a trapped carrier tends to spread further. The cell has 144 sites, on r²SCAN's lattice from our DFT code, with the Γ point alone, a cutoff of 400 eV and the PAW files Hf_sv, N, O and Sn_d_GW. The starting structure and the spin came from an earlier search over sites, shapes and spins, in r²SCAN and HSE06 in our DFT code. HSE06 relaxed it at that spin, aiming at forces under 0.05 eV/Å. Each method was then made self-consistent at that one structure and spin, from HSE06's orbitals. The contact term includes VASP's perturbative term for the core's polarisation at N and O, which VASP finds with a GGA's potential in every method. It leaves out the frozen core's polarisation at Hf and Sn. No quadrupole coupling is given for Hf, as the field gradient there depends too much on the PAW file or on spin–orbit coupling. The calculation is scalar-relativistic, with no spin–orbit coupling, and so has no g shift and no orbital term. It has no vibrations either. Nuclear spins, moments and abundances are from EasySpin's table, after Stone (IAEA INDC(NDS)-0658 and 0650).", "lab_check": "For nuclei other than transition-metal guests' own, the method passed its check against 73 measured couplings of 45 centres: HSE06's median error in a coupling's size was 7%, with 65 within 30%. DD-PBE0's was 7%, r²SCAN's 10% and PBEsol's 19%. HSE06's median error in 16 measured quadrupole couplings' sizes was 8%, and 58 of 71 centres had the point group of their source's model. Signs weren't checked, and many of the measured values were read from abstracts or from others' tables. Another 8 measured centres have no finished calculation.", "known_error": "In tests in HSE06 on a few centres, the largest coupling of the atom with the most spin changed by up to 7% in a cell twice as large (5 centres, in SiC, AlN, Si₃N₄ and HfO₂), by up to 3% with a higher cutoff and finer grids (9 centres), and by under 1% when relaxed further (10). In the first two of those tests, weaker couplings changed by up to 11% and 6%. All of those were at the Γ point. For five more centres in smaller cells of InGaZnO₄, In₂O₃ and ZnO, three of them at a mean-value point, the higher cutoff and finer grids changed none by over 4%. In narrower gaps the spin reaches further, and the errors are larger: for Se⁺ in Si, in PBEsol, 512 sites on a mesh changed the nearest Si's coupling by about 20%, and a weaker one by over a factor of two. Each PAW file was tested on a few small radicals or free ions, against all-electron X2C in PySCF in the same functional, with the coupling's operator by our own code. Each isotope below has VASP's error in a for the worst test with s-like spin, and for the worst with pure p or d spin, whose a comes from polarisation alone, where there was such a test. Those errors are percentages of the all-electron HSE06 value, and a positive one lies on the side away from zero. With p or d spin, much of r²SCAN's and PBEsol's difference from HSE06 in a is this error in the core's treatment, so b and the atoms' spins compare the functionals more fairly. The field gradients weren't tested in that way. Quadrupole couplings of B, Zn, Ga, Ge and In may be somewhat off. Searching 61 defects again, with three times the random moves, found a lower state at 7 of their 183 stable charges (4%).", "definitions": "Couplings are for H = S·A·I, with the state's whole spin S, and include the sign of the isotope's magnetic moment. The isotropic part a is the contact term. The axial part b is half of the dipolar principal value of largest size, so an axial tensor has a + 2b along its axis and a − b across it. At g = 2, 28.0 MHz splits a line by 1 mT. Vzz is the electric field gradient's principal value of largest size, and η is |Vxx − Vyy|/|Vzz|. In the methods other than HSE06, b and Vzz are from the principal values whose axes lie nearest to HSE06's. An atom's spin is the net spin, in electrons, of all the space that is nearer to it than to any other atom, so a vacancy's is shared among its neighbours. The parts by angular momentum are those within its PAW sphere, which misses much of a diffuse orbital and can take in some of a neighbour's. Places are in Å from the defect's middle. They and the axes are in the Cartesian frame of the primitive cell below. A small v is a vacancy.", "structure_in_HSE06": {"in_words": "One N lies 0.93 Å from a 3-fold site of O, with 1 O at 1.39 Å and 2 Hf at 2.14 to 2.24 Å. One Sn lies on a 7-fold site of Hf, with 6 O at 2.01 to 2.21 Å. Those two atoms are 3.15 Å apart.", "atoms_as_element_x_y_z_spin": ["N 0.40 -0.38 1.47 0.78", "Sn -0.40 0.38 -1.47 0.00", "O 0.23 -0.83 2.78 0.11", "O 1.32 1.30 -0.94 0.00", "O -1.04 1.78 -2.80 0.00", "O 0.77 -1.20 -2.00 0.00", "O -1.73 -0.81 -0.38 0.00", "Hf -0.93 -2.04 1.23 -0.01", "O -1.41 1.83 -0.17 0.00", "O -1.52 -0.73 -3.02 0.00", "Hf 2.22 0.79 0.91 0.00", "O 2.84 -0.74 2.24 0.01", "O 0.89 -2.93 1.54 0.03", "O 0.95 2.26 1.54 0.03", "O -2.31 -0.77 2.26 0.01"]}, "spin_on_all_atoms_by_element": {"HSE06": {"Hf": 0.01, "N": 0.78, "O": 0.21, "Sn": 0.0}, "DD-PBE0": {"Hf": 0.01, "N": 0.78, "O": 0.21, "Sn": 0.0}, "r²SCAN": {"Hf": 0.01, "N": 0.77, "O": 0.23, "Sn": 0.0}, "PBEsol": {"Hf": 0.02, "N": 0.7, "O": 0.28, "Sn": 0.0}}, "isotopes": {"¹⁴N": {"I": "1", "γ/2π_MHz/T": 3.078, "Q_barn": 0.02044, "natural_abundance_percent": 99.632, "tests_on_radicals": {"with s-like spin": {"all_electron_a_in_HSE06_MHz": 127, "VASP's_error_percent": {"HSE06": 2, "r²SCAN": 13, "PBEsol": 5}}, "with pure p spin": {"all_electron_a_in_HSE06_MHz": 26.2, "VASP's_error_percent": {"HSE06": 6, "r²SCAN": 67, "PBEsol": 22}}, "VASP's_error_in_b_in_HSE06_percent": 3}}, "¹¹⁹Sn": {"I": "1/2", "γ/2π_MHz/T": -15.966, "natural_abundance_percent": 8.59, "tests_on_radicals": {"with s-like spin": {"all_electron_a_in_HSE06_MHz": -4108, "VASP's_error_percent": {"HSE06": -2, "r²SCAN": -3, "PBEsol": 4}}, "with pure p spin": {"all_electron_a_in_HSE06_MHz": -1134, "VASP's_error_percent": {"HSE06": -9, "r²SCAN": -22, "PBEsol": 8}}, "VASP's_error_in_b_in_HSE06_percent": 0}}, "¹⁷O": {"I": "5/2", "γ/2π_MHz/T": -5.774, "Q_barn": -0.0256, "natural_abundance_percent": 0.038, "tests_on_radicals": {"with s-like spin": {"all_electron_a_in_HSE06_MHz": -275, "VASP's_error_percent": {"HSE06": 3, "r²SCAN": 15, "PBEsol": 6}}, "with pure p spin": {"all_electron_a_in_HSE06_MHz": -58.8, "VASP's_error_percent": {"HSE06": 5, "r²SCAN": 69, "PBEsol": 19}}, "VASP's_error_in_b_in_HSE06_percent": 2}}, "¹⁷⁷Hf": {"I": "7/2", "γ/2π_MHz/T": 1.728, "Q_barn": 3.37, "natural_abundance_percent": 18.6, "tests_on_radicals": {"with pure d spin": "none", "with s-like spin": {"all_electron_a_in_HSE06_MHz": 511, "VASP's_error_percent": {"HSE06": 10, "r²SCAN": 10, "PBEsol": 12}}, "VASP's_error_in_b_in_HSE06_percent": -7}}}, "about_the_shells": "No symmetry was imposed on the runs. The approximate point group has those of the crystal's operations that keep the nearby atoms within 0.07 Å (0.2 Å in a flexible network, if its bonds match), and the main spins and their couplings within 15%, in HSE06 or on a mesh if one was run. Spins and tensors are averaged over it, since the supercell and its k-point often have less symmetry than the defect. Where they split like nuclei by more than that, the group found is too low. A shell is the nuclei of one element that lie about as far from the defect's middle and whose principal values match within about 5% of the largest, by symmetry or by chance. Its values are their mean, and its place, neighbours and axis are those of one of them. Only the defect's own atoms, those with the most spin and the most strongly coupled are given, and none that lies nearly as close to the defect's image in the next cell. The values are for one frozen structure, whose spin can be gathered on fewer atoms than ESR finds. A real centre that hops or tunnels between like distortions shows their average, and one on another of the host's sites may differ.", "approximate_point_group": "C1", "shells": [{"nucleus": "¹⁴N", "count": 1, "role": "the defect's own and the one with the most spin in HSE06", "place_Å": "0.40 -0.38 1.47", "neighbours": "1 O at 1.39 Å and 2 Hf at 2.14 to 2.24 Å", "spin_on_each_atom": {"HSE06": 0.784, "DD-PBE0": 0.778, "r²SCAN": 0.767, "PBEsol": 0.705}, "spin_in_its_sphere_in_HSE06": {"s": 0.022, "p": 0.524}, "isotropic_a_MHz": {"HSE06": 33.4, "DD-PBE0": 31.8, "r²SCAN": 58.4, "PBEsol": 21.9}, "core's_part_of_a_in_HSE06_MHz": -40.3, "axial_b_MHz": {"HSE06": 40.4, "DD-PBE0": 40.2, "r²SCAN": 40.6, "PBEsol": 35.9}, "principal_values_in_HSE06_MHz": [114, -8.2, -5.85], "axis_of_b_in_HSE06": "-0.63 0.76 0.14", "quadrupole_coupling_eQVzz/h_MHz": {"HSE06": -7.15, "DD-PBE0": -7.13, "r²SCAN": -7.14, "PBEsol": -6.64}, "η_in_HSE06": 0.51}, {"nucleus": "¹¹⁹Sn", "count": 1, "role": "the defect's own", "place_Å": "-0.40 0.38 -1.47", "from_the_nearest_atom_with_the_most_spin_Å": 3.15, "neighbours": "6 O at 2.01 to 2.21 Å", "spin_on_each_atom": {"HSE06": 0.0, "DD-PBE0": 0.0, "r²SCAN": 0.0, "PBEsol": 0.0}, "isotropic_a_MHz": {"HSE06": -0.86, "DD-PBE0": -0.73, "r²SCAN": -3.38, "PBEsol": 0.84}, "axial_b_MHz": {"HSE06": -0.86, "DD-PBE0": -0.86, "r²SCAN": -0.97, "PBEsol": -0.82}, "principal_values_in_HSE06_MHz": [-2.57, 0.11, -0.11], "axis_of_b_in_HSE06": "0.30 -0.25 0.92"}, {"nucleus": "¹⁷O", "count": 1, "place_Å": "0.23 -0.83 2.78", "from_the_nearest_atom_with_the_most_spin_Å": 1.39, "neighbours": "1 N at 1.39 Å and 3 Hf at 2.25 to 2.28 Å", "spin_on_each_atom": {"HSE06": 0.112, "DD-PBE0": 0.114, "r²SCAN": 0.115, "PBEsol": 0.127}, "spin_in_its_sphere_in_HSE06": {"s": 0.002, "p": 0.081}, "isotropic_a_MHz": {"HSE06": -12.7, "DD-PBE0": -11.9, "r²SCAN": -23.4, "PBEsol": -6.59}, "core's_part_of_a_in_HSE06_MHz": 15.2, "axial_b_MHz": {"HSE06": -21.2, "DD-PBE0": -21.4, "r²SCAN": -20.7, "PBEsol": -22.2}, "principal_values_in_HSE06_MHz": [-55.2, 10.4, 6.62], "axis_of_b_in_HSE06": "-0.59 0.80 0.14", "quadrupole_coupling_eQVzz/h_MHz": {"HSE06": -11.6, "DD-PBE0": -11.5, "r²SCAN": -11.6, "PBEsol": -10.6}, "η_in_HSE06": 0.49}, {"nucleus": "¹⁷⁷Hf", "count": 1, "place_Å": "1.78 -2.33 3.41", "from_the_nearest_atom_with_the_most_spin_Å": 3.08, "neighbours": "7 O at 2.03 to 2.25 Å", "spin_on_each_atom": {"HSE06": 0.01, "DD-PBE0": 0.01, "r²SCAN": 0.011, "PBEsol": 0.012}, "spin_in_its_sphere_in_HSE06": {"s": 0.001, "p": 0.001, "d": 0.007}, "isotropic_a_MHz": {"HSE06": 25.7, "DD-PBE0": 26.1, "r²SCAN": 26.6, "PBEsol": 28.2}, "axial_b_MHz": {"HSE06": 2.66, "DD-PBE0": 2.71, "r²SCAN": 2.61, "PBEsol": 3.16}, "principal_values_in_HSE06_MHz": [31.0, 23.2, 22.9], "axis_of_b_in_HSE06": "-0.68 0.69 -0.25"}, {"nucleus": "¹⁷⁷Hf", "count": 1, "place_Å": "-1.30 0.39 3.90", "from_the_nearest_atom_with_the_most_spin_Å": 3.06, "neighbours": "7 O at 2.05 to 2.26 Å", "spin_on_each_atom": {"HSE06": 0.005, "DD-PBE0": 0.005, "r²SCAN": 0.006, "PBEsol": 0.007}, "spin_in_its_sphere_in_HSE06": {"p": 0.001, "d": 0.004}, "isotropic_a_MHz": {"HSE06": 16.3, "DD-PBE0": 16.8, "r²SCAN": 17.5, "PBEsol": 19.3}, "axial_b_MHz": {"HSE06": 1.51, "DD-PBE0": 1.55, "r²SCAN": 1.46, "PBEsol": 1.86}, "principal_values_in_HSE06_MHz": [19.3, 14.9, 14.8], "axis_of_b_in_HSE06": "-0.57 0.71 0.42"}, {"nucleus": "¹⁷O", "count": 1, "place_Å": "0.95 2.26 1.54", "from_the_nearest_atom_with_the_most_spin_Å": 2.71, "neighbours": "3 Hf at 2.05 to 2.11 Å", "spin_on_each_atom": {"HSE06": 0.026, "DD-PBE0": 0.027, "r²SCAN": 0.031, "PBEsol": 0.039}, "spin_in_its_sphere_in_HSE06": {"s": 0.001, "p": 0.023}, "isotropic_a_MHz": {"HSE06": -8.7, "DD-PBE0": -8.54, "r²SCAN": -10.4, "PBEsol": -7.84}, "core's_part_of_a_in_HSE06_MHz": 3.72, "axial_b_MHz": {"HSE06": -4.74, "DD-PBE0": -4.85, "r²SCAN": -5.47, "PBEsol": -6.32}, "principal_values_in_HSE06_MHz": [-18.2, -3.99, -3.92], "axis_of_b_in_HSE06": "0.41 0.91 -0.08", "quadrupole_coupling_eQVzz/h_MHz": {"HSE06": -0.91, "DD-PBE0": -0.88, "r²SCAN": -0.76, "PBEsol": -0.71}, "η_in_HSE06": 0.5}, {"nucleus": "¹⁷⁷Hf", "count": 1, "place_Å": "2.22 0.79 0.91", "from_the_nearest_atom_with_the_most_spin_Å": 2.24, "neighbours": "6 O at 2.05 to 2.23 Å and 1 N at 2.24 Å", "spin_on_each_atom": {"HSE06": -0.005, "DD-PBE0": -0.004, "r²SCAN": -0.006, "PBEsol": -0.003}, "spin_in_its_sphere_in_HSE06": {"p": -0.001, "d": -0.006}, "isotropic_a_MHz": {"HSE06": -15.5, "DD-PBE0": -15.1, "r²SCAN": -17.9, "PBEsol": -12.9}, "axial_b_MHz": {"HSE06": -0.83, "DD-PBE0": -0.81, "r²SCAN": -0.89, "PBEsol": -0.66}, "principal_values_in_HSE06_MHz": [-17.2, -15.0, -14.3], "axis_of_b_in_HSE06": "0.86 0.22 -0.46"}, {"nucleus": "¹⁷O", "count": 1, "place_Å": "0.89 -2.93 1.54", "from_the_nearest_atom_with_the_most_spin_Å": 2.6, "neighbours": "3 Hf at 2.05 to 2.15 Å", "spin_on_each_atom": {"HSE06": 0.032, "DD-PBE0": 0.033, "r²SCAN": 0.037, "PBEsol": 0.046}, "spin_in_its_sphere_in_HSE06": {"s": 0.001, "p": 0.026}, "isotropic_a_MHz": {"HSE06": -6.15, "DD-PBE0": -5.95, "r²SCAN": -8.53, "PBEsol": -4.75}, "core's_part_of_a_in_HSE06_MHz": 4.37, "axial_b_MHz": {"HSE06": -5.43, "DD-PBE0": -5.54, "r²SCAN": -6.12, "PBEsol": -6.94}, "principal_values_in_HSE06_MHz": [-17.0, -0.93, -0.5], "axis_of_b_in_HSE06": "0.27 0.83 -0.48", "quadrupole_coupling_eQVzz/h_MHz": {"HSE06": 0.79, "DD-PBE0": 0.75, "r²SCAN": 0.62, "PBEsol": 0.59}, "η_in_HSE06": 0.92}], "agreement_between_methods": {"about": "Each is against HSE06. The overlap is 1 − Σ|s − s′|/Σ(|s| + |s′|) over all atoms, and is 1 where their spins are the same. The counts and the mean are over the shells above that have a principal value of 5 MHz or more in HSE06, and the mean is of the changes' sizes, in the principal value whose axis lies nearest to that of HSE06's largest. DD-PBE0 has nearly HSE06's share of exact exchange in this host, so their agreement is little test.", "DD-PBE0": {"overlap_of_the_atoms'_spins": 0.99, "shells_with_the_same_sign_of_a": "7 of 7", "same_strongest_shell": true, "mean_change_in_the_largest_principal_value_percent": 1}, "r²SCAN": {"overlap_of_the_atoms'_spins": 0.98, "shells_with_the_same_sign_of_a": "7 of 7", "same_strongest_shell": true, "mean_change_in_the_largest_principal_value_percent": 15}, "PBEsol": {"overlap_of_the_atoms'_spins": 0.92, "shells_with_the_same_sign_of_a": "7 of 7", "same_strongest_shell": true, "mean_change_in_the_largest_principal_value_percent": 14}}, "host_crystal": {"space_group": "P2_1/c", "primitive_cell_Å": ["5.1136 0.0000 -0.0068", "0.0000 5.1816 0.0000", "-0.8647 0.0000 5.2237"], "supercell_matrix": [[-1, 2, -1], [1, 2, 1], [2, -1, -1]], "nearest_image_Å": 12.4}, "run_times": ["a rough start in PBEsol or PBEsol+U, an HSE06 relaxation, and the couplings in HSE06 and then in the three other methods, in VASP (144 atoms): 11,307 s on 16 vCPUs (AMD EPYC)."]}